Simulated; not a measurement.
{"step": "SiH3F* → SiH3* + F*", "face": "Ir(100)", "about": "Part of a network of reactions for the thermal atomic layer deposition of Ir on itself. The slab was cut from the crystal at rev-vdW-DF2's lattice (a = 3.859 Å), and is 7.7 Å thick, with its lowest 60% of atoms held. In rev-vdW-DF2 its surface energy is 22% above that of the lowest face that was tried, (111). In rev-vdW-DF2's tests of this slab with Cl, CO and an adatom, a finer k-mesh than the energies' moved an energy of adsorption by up to 0.009 eV (0.5%), a wider cell (where the site was the same) by 0.02 eV (0.9%), and more held layers by 0.06 eV (3.3%), where the percentages are of those energies' mean size. This face is as it was cut. A real clean Ir(100) takes on a denser, nearly hexagonal top layer, which many adsorbates undo, and which wasn't calculated.", "method": "Plane-wave PAW DFT in our DFT code. rev-vdW-DF2 made the structures and vibrations, from starts that learned potentials proposed, and r²SCAN+rVV10, optB88-vdW and RPBE are single points on those structures. optB88-vdW is close kin to rev-vdW-DF2, so their agreement shows little, and RPBE has no dispersion, so it binds large fragments too weakly. A star marks what is adsorbed. Each fragment is alone in its cell on a clean face, where a film that grows is crowded and rough. Energies are electronic, with no zero-point energy unless they say so. The slab is Ir80, with its lowest 48 atoms held, in a cell of 1.19 nm² by 27.5 Å, with a dipole correction. Its k-mesh is 2×2 shifted for structures and 3×3 shifted for energies, which are extrapolated from a Gaussian smearing of 0.2 eV. Each energy had a search for lower electronic states. rev-vdW-DF2's also tested for a magnet, and the other methods have spin only where it found one. Wavenumbers are with the slab held still, so by the reduced mass the stretch of a bond to one of its atoms is too low, by up to about half where that atom is much the lighter. Reactants and products are each at their lowest found, and apart, from runs that aren't among those timed here. For a metal complex that any cycle doses, a whole silane, H2, O2, O3 and N2O, that is only among the forms in which it lands from the gas. Free molecules and solids were relaxed in rev-vdW-DF2 too, in cells and meshes of their own, and each method has one cutoff for them and the slab. Atoms count as bonded within 1.22 times the sum of their covalent radii plus 0.1 Å, and hollows of different stacking aren't told apart.", "search": "The learned potential PET-MAD began 36 scans and 80 guesses with the bonds half made, and refined the lowest. Another learned potential climbed from 32 copies of the lowest tops. DFT tried 4 of the lowest paths, and a lower one may exist. Moves between sites and conformers are taken to be faster than the step. One calculator jumped between all these structures, which is the likely cause of any warning on its trajectory's energy.", "known_errors": ["Against 15 barriers of small molecules on Ru, Rh, Ir and NiAl, derived from measurements (three are those of functionals that match molecular beams, one of them RPBE), the mean absolute error was 0.41 eV (46% of the mean size) in rev-vdW-DF2, 0.50 (55%) in r²SCAN+rVV10, 0.35 (39%) in optB88-vdW and 0.16 (18%) in RPBE. On average rev-vdW-DF2 put the 7 from the gas 0.56 eV (77%) too low, the 5 splittings on the surface 0.29 eV (31%) too low and the 3 recombinations 0.28 eV (22%) too high. In rev-vdW-DF2, 29 differences between them of over 0.2 eV (0.87 on average) were 58% off, and 86% had the right sign. So rev-vdW-DF2 missed our pass mark (0.2 eV and 25%, with differences under 50% off and 85% right in sign). RPBE met it. Trends between faces are barely tested. No measured case had a halogen, a precursor or a large ligand, or was on Mo or a silicide.", "A random 162 steps were searched again on PET-MAD alone, about three times as hard and from another seed. In rev-vdW-DF2 its top was over 0.1 eV lower (about 14% of a typical barrier) in 24, and that much higher in 11. Only 10 of the lower ones were converged saddles that lead to the products, and those were at most 0.5 eV lower.", "As a test of the program alone, VASP made r²SCAN+rVV10 single points on the same structures for 1099 steps of smaller fragments without spin. Its barriers differed from our DFT code's by a mean 0.004 eV (0.6% of their mean size), and by at most 0.03."], "outcome": "On the lowest proposed path DFT couldn't converge this step's saddle, so the barrier is only an estimate, which may be too high or too low. The top is no stationary point: DFT relaxed it with its reacting coordinates held where PET-MAD's path was highest, and with springs on any other bond within the adsorbate that was about to part. Its distances from the slab were held too, as a first relaxation slid away from that point or was otherwise unsound. ", "in_rev-vdW-DF2": {"apart": {"F*": "F to 2 Ir"}, "at_the_top": {"bonds_to_the_slab_Å": "none, and the nearest contact is 3.26 Å", "own_bonds_Å": {"F1–Si2": 1.61, "Si2–H3": 1.49, "Si2–H4": 1.49, "Si2–H5": 1.49}, "bader_charge_e": -0.03, "bader_charges_e": {"F1": -0.88, "Si2": 2.83, "H3": -0.66, "H4": -0.66, "H5": -0.66}, "work_function_eV": {"clean": 5.81, "with_it": 5.38}, "largest_move_of_a_slab_atom_Å": 0.01, "wavenumbers_cm-1": "70i 67i 62i 18 22 58 695 696 834 928 932 952 2192 2204 2204", "structure_Å": "F1 0.00 0.00 2.80; Si2 0.49 -0.41 4.28; H3 -0.03 -1.77 4.57; H4 1.97 -0.38 4.30; H5 -0.08 0.59 5.23"}}, "notes": ["SiH3F* has no energy, as it relaxed to SiHF* + 2 H*.", "SiH3* has no energy, as it relaxed to SiH* + 2 H*."], "doubts": ["Some of these results are doubtful; see the notes after them."], "notes_on_the_results": {"doubts": ["On PET-MAD the molecule broke as it landed in 39 of 40 tries, so it probably also has a faster way to split than this one."]}, "run_times": ["a search for a fragment's poses with the learned potential PET-MAD (85 atoms): 409 s on 16 vCPUs (Intel Xeon).", "a search for a step's saddles with the learned potential PET-MAD (85 atoms): 4,678 s on 16 vCPUs (Intel Xeon).", "rev-vdW-DF2 search for a saddle and its ends in our DFT code, with the learned potential PET-MAD choosing the steps (85 atoms): 4,337 s on 16 vCPUs (Intel Xeon).", "rev-vdW-DF2 relaxation of a slab in our DFT code (80 atoms): 58 s on 16 vCPUs (Intel Xeon).", "rev-vdW-DF2 single point on a slab in our DFT code, with a search for lower electronic states, 3 runs (80 to 85 atoms): 70 to 945 s each on 16 vCPUs (AMD EPYC, Intel Xeon).", "r²SCAN+rVV10 single point on a slab in our DFT code, with a search for lower electronic states, 2 runs (80 to 85 atoms): 261 to 311 s each on 16 vCPUs (AMD EPYC).", "optB88-vdW single point on a slab in our DFT code, with a search for lower electronic states, 2 runs (80 to 85 atoms): 65 to 390 s each on 16 vCPUs (AMD EPYC, Intel Xeon).", "RPBE single point on a slab in our DFT code, with a search for lower electronic states, 2 runs (80 to 85 atoms): 49 to 117 s each on 16 vCPUs (AMD EPYC, Intel Xeon).", "searches for saddles and their ends with a learned potential, and not DFT (85 atoms): 14 s on one shared H100.", "rev-vdW-DF2 relaxation of a held top in our DFT code, with the learned potential PET-MAD choosing the steps (85 atoms): 80 s on 16 vCPUs (AMD EPYC).", "rev-vdW-DF2 force constants of an adsorbate by finite differences in our DFT code (85 atoms): 702 s on 16 vCPUs (AMD EPYC)."]}